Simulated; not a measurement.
{"step": "Ti(CH3)Cl3* + Si* → Ti(CH3)Cl2* + SiCl*", "face": "C49-TiSi₂(021)", "about": "Part of a network of reactions for the thermal atomic layer deposition of TiSi2 on itself. The slab was cut from the crystal at rev-vdW-DF2's lattice (a = 3.537, b = 13.585, c = 3.572 Å), and is 8.6 Å thick, with its lowest 56% of atoms held and Si outermost. In rev-vdW-DF2 it had the lowest surface energy, by only 0.1%, of 34 endings of 9 low-index faces that aren't polar, each in its smallest cell, at chemical potentials midway between those of the film's equilibria with its two neighbouring solids. In rev-vdW-DF2's tests of this slab with Cl, CO and an adatom, a finer k-mesh than the energies' moved an energy of adsorption by up to 0.010 eV (0.7%), a wider cell (where the site was the same) by 0.01 eV (0.8%), and more held layers by 0.04 eV (3.3%), where the percentages are of those energies' mean size. By rev-vdW-DF2's static energies this ending would take up more Si even at the film's Si-poor limit, so a lone fragment here binds to a face that would probably be partly covered. The solid TiSi2 of a cycle's reactions is the usual form, against which this one's static energy is -0.015 eV an atom in rev-vdW-DF2. The film is taken to be this form of the crystal, though it may grow in another, or be amorphous.", "method": "Plane-wave PAW DFT in our DFT code. rev-vdW-DF2 made the structures and vibrations, from starts that learned potentials proposed, and r²SCAN+rVV10, optB88-vdW and RPBE are single points on those structures. optB88-vdW is close kin to rev-vdW-DF2, so their agreement shows little, and RPBE has no dispersion, so it binds large fragments too weakly. A star marks what is adsorbed. Each fragment is alone in its cell on a clean face, where a film that grows is crowded and rough. Energies are electronic, with no zero-point energy unless they say so. The slab is Ti30Si60, with its lowest 50 atoms held, in a cell of 1.36 nm² by 27.5 Å, with a dipole correction. Its k-mesh is 2×2 shifted for structures and 3×3 for energies, which are extrapolated from a Gaussian smearing of 0.2 eV. Each energy had a search for lower electronic states. rev-vdW-DF2's also tested for a magnet, and the other methods have spin only where it found one. Wavenumbers are with the slab held still, so by the reduced mass the stretch of a bond to one of its atoms is too low, by up to about half where that atom is much the lighter. Reactants and products are each at their lowest found, and apart, from runs that aren't among those timed here. For a metal complex that any cycle doses, a whole silane, H2, O2, O3 and N2O, that is only among the forms in which it lands from the gas. Atoms count as bonded within 1.22 times the sum of their covalent radii plus 0.1 Å, and hollows of different stacking aren't told apart.", "search": "The learned potential PET-MAD began 18 scans and 40 guesses with the bonds half made, and refined the lowest. Another learned potential climbed from 32 copies of the lowest tops. DFT tried 3 of the lowest paths, and a lower one may exist. Moves between sites and conformers are taken to be faster than the step. One calculator jumped between all these structures, which is the likely cause of any warning on its trajectory's energy.", "known_errors": ["Against 15 barriers of small molecules on Ru, Rh, Ir and NiAl, derived from measurements (three are those of functionals that match molecular beams, one of them RPBE), the mean absolute error was 0.41 eV (46% of the mean size) in rev-vdW-DF2, 0.50 (55%) in r²SCAN+rVV10, 0.35 (39%) in optB88-vdW and 0.16 (18%) in RPBE. On average rev-vdW-DF2 put the 7 from the gas 0.56 eV (77%) too low, the 5 splittings on the surface 0.29 eV (31%) too low and the 3 recombinations 0.28 eV (22%) too high. In rev-vdW-DF2, 29 differences between them of over 0.2 eV (0.87 on average) were 58% off, and 86% had the right sign. So rev-vdW-DF2 missed our pass mark (0.2 eV and 25%, with differences under 50% off and 85% right in sign). RPBE met it. Trends between faces are barely tested. No measured case had a halogen, a precursor or a large ligand, or was on Mo or a silicide.", "In all 26 whole reactions that were checked against tabulated enthalpies (of metal halides, carbonyls and RuO₄), all four methods put the way from the gaseous precursor to the film too far uphill, by a mean 1.6 to 1.9 eV a molecule (47% to 57% of the mean size). Their spread doesn't show this error, and how it's shared among the steps is unknown.", "A random 162 steps were searched again on PET-MAD alone, about three times as hard and from another seed. In rev-vdW-DF2 its top was over 0.1 eV lower (about 14% of a typical barrier) in 24, and that much higher in 11. Only 10 of the lower ones were converged saddles that lead to the products, and those were at most 0.5 eV lower.", "As a test of the program alone, VASP made r²SCAN+rVV10 single points on the same structures for 1099 steps of smaller fragments without spin. Its barriers differed from our DFT code's by a mean 0.004 eV (0.6% of their mean size), and by at most 0.03."], "outcome": "The top is a saddle that was converged on DFT's forces, with a negative curvature along its mode. DFT relaxations from its two sides gave the structures before and after it. Those could stop at 0.05 eV/Å, so either may be a shelf and no true minimum.", "top_above_the_reactants_eV": {"r²SCAN+rVV10": 0.46, "optB88-vdW": 0.57, "RPBE": 0.57}, "reaction_energy_eV": {"rev-vdW-DF2": -1.29, "r²SCAN+rVV10": -1.39, "optB88-vdW": -1.05, "RPBE": -0.52, "range": "0.87 eV, 82% of their mean size (0.34 eV without RPBE)", "signs": "agree"}, "rates": {"about": "By transition-state theory, at kT/h over the highest in free energy of the top and the two sides, with no tunnelling, diffusion or count of equivalent paths. Where two fragments meet, a constant is per site, and is to be multiplied by both coverages. The adsorbate's atoms vibrate harmonically on a rigid slab, with imaginary modes and those under 50 cm⁻¹ raised to that, which understates the entropy of what is loosely bound.", "°C": [200, 300, 400], "forward": {"rev-vdW-DF2_zero_point_change_to_the_top_eV": -0.03, "rev-vdW-DF2_prefactor_over_the_top_at_300_°C_per_s": "5.6e+11", "log10_rate_constant_per_s": {"rev-vdW-DF2": [7.5, 8.2, 8.8], "r²SCAN+rVV10": [7.1, 7.9, 8.5], "optB88-vdW": [6.0, 7.0, 7.7], "RPBE": [6.0, 7.0, 7.7], "range": [1.5, 1.2, 1.1], "range_without_RPBE": [1.5, 1.2, 1.1]}}, "backward": {"rev-vdW-DF2_zero_point_change_to_the_top_eV": -0.08, "rev-vdW-DF2_prefactor_over_the_top_at_300_°C_per_s": "1.1e+14", "log10_rate_constant_per_s": {"rev-vdW-DF2": [-3.5, -0.4, 1.9], "r²SCAN+rVV10": [-4.9, -1.5, 0.9], "optB88-vdW": [-2.4, 0.5, 2.6], "RPBE": [3.3, 5.2, 6.6], "range": [8.2, 6.7, 5.7], "range_without_RPBE": [2.5, 2.0, 1.7]}}}, "in_rev-vdW-DF2": {"apart": {"Ti(CH3)Cl3*": "no bond to the slab", "Si*": "Si to 2 Si and 2 Ti", "Ti(CH3)Cl2*": "Ti to 3 Si and 3 Ti; C to 1 Si; Cl to 2 Ti", "SiCl*": "Si to 4 Si and 2 Ti"}, "along_the_path": {"before": {"eV_against_the_top_on_the_structures_mesh": -0.13, "parting_Ti1–Cl6_Å": 2.21, "forming_Cl6–Si9_Å": 3.3, "bonded": "Si to 3 Si and 2 Ti"}, "top": {"eV_against_the_top_on_the_structures_mesh": 0.0, "parting_Ti1–Cl6_Å": 2.39, "forming_Cl6–Si9_Å": 2.32, "bonded": "Si to 4 Si and 2 Ti"}, "after": {"eV_against_the_top_on_the_structures_mesh": -1.04, "parting_Ti1–Cl6_Å": 4.48, "forming_Cl6–Si9_Å": 2.1, "bonded": "Ti to 2 Si and 1 Ti; C to 1 Si; Si to 4 Si and 2 Ti"}}, "at_the_top": {"bonds_to_the_slab_Å": {"Si9–Si(s)": [2.51, 2.51, 2.62, 2.63], "Si9–Ti(s)": [2.58, 2.58]}, "own_bonds_Å": {"Ti1–C2": 2.03, "C2–H3": 1.1, "C2–H4": 1.1, "C2–H5": 1.11, "Ti1–Cl6": 2.39, "Ti1–Cl7": 2.21, "Ti1–Cl8": 2.2, "Cl6–Si9": 2.32}, "bader_charge_e": -0.22, "bader_charges_e": {"Ti1": 1.8, "C2": -0.46, "H3": 0.03, "H4": 0.04, "H5": 0.03, "Cl6": -0.66, "Cl7": -0.56, "Cl8": -0.51, "Si9": 0.06}, "work_function_eV": {"clean": 4.95, "with_it": 4.89}, "d_band_centre_of_the_bonded_atoms_when_clean_eV": 1.01, "largest_move_of_a_slab_atom_Å": 0.16, "wavenumbers_cm-1": "23i 19 34 42 52 64 97 103 121 137 163 168 172 253 260 324 385 409 459 494 544 1082 1321 1333 2859 2962 3012", "structure_Å": "Ti1 0.00 0.00 3.23; C2 -0.67 1.89 2.89; H3 0.19 2.57 3.02; H4 -1.47 2.15 3.60; H5 -1.05 1.95 1.86; Cl6 2.34 -0.17 2.80; Cl7 -1.64 -1.42 2.82; Cl8 0.28 0.00 5.42; Si9 2.43 -0.21 0.48; Si(s) 1.80 -0.88 -1.99; Ti(s) 1.66 1.68 -1.10; Ti(s) 4.39 -0.69 -1.12; Si(s) 0.03 -0.36 -0.23; Si(s) 2.59 -2.57 -0.37; Si(s) 4.12 1.76 0.09"}}, "notes": ["Ti(CH3)Cl3* is taken as it lands from the gas, with no full bond from its Ti to the slab. A form with one may be much lower, and may be the one in which it lands on another face."], "doubts": ["Some of these results are doubtful; see the notes after them."], "notes_on_the_results": {"doubts": ["Ti(CH3)Cl2* moves an atom of the slab by 1.48 Å, so it doesn't simply lie on the face as that was cut."]}, "run_times": ["a search for a fragment's poses with the learned potential PET-MAD (98 atoms): 825 s on 16 vCPUs (Intel Xeon).", "a search for a step's saddles with the learned potential PET-MAD (99 atoms): 2,221 s on 16 vCPUs (AMD EPYC).", "rev-vdW-DF2 search for a saddle and its ends in our DFT code, with the learned potential PET-MAD choosing the steps (99 atoms): 4,839 s on 16 vCPUs (Intel Xeon).", "rev-vdW-DF2 relaxation of a slab in our DFT code (90 atoms): 52 s on 16 vCPUs (Intel Xeon).", "rev-vdW-DF2 single point on a slab in our DFT code, with a search for lower electronic states, 3 runs (90 to 99 atoms): 22 to 463 s each on 16 vCPUs (AMD EPYC, Intel Xeon).", "r²SCAN+rVV10 single point on a slab in our DFT code, with a search for lower electronic states, 2 runs (90 to 99 atoms): 124 to 189 s each on 16 vCPUs (AMD EPYC).", "optB88-vdW single point on a slab in our DFT code, with a search for lower electronic states, 2 runs (90 to 99 atoms): 66 to 68 s each on 16 vCPUs (AMD EPYC, Intel Xeon).", "RPBE single point on a slab in our DFT code, with a search for lower electronic states, 2 runs (90 to 99 atoms): 38 to 125 s each on 16 vCPUs (AMD EPYC, Intel Xeon).", "searches for saddles and their ends with a learned potential, and not DFT (99 atoms): 29 s on one shared H100.", "rev-vdW-DF2 force constants of an adsorbate by finite differences in our DFT code, 2 runs (99 atoms): 530 to 617 s each on 16 vCPUs (AMD EPYC, Intel Xeon)."]}